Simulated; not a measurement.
{"material": "amorphous Si₆₈Zr₁₇Al₁₅ oxide", "family": "silicate glasses and oxynitrides", "design": {"base": "Si", "second": "Al", "second_percent": 15, "third": "Zr", "third_percent": 17, "fourth": null, "fourth_percent": 0, "nitrogen": 0}, "nominal_atomic_percent": {"Al": 5.13, "O": 65.81, "Si": 23.25, "Zr": 5.81}, "method": "The learned potential PET-MAD-S 1.6 cooled 6 melts of about 100 atoms (starting temperature 3900 to 4300 K) at 85 to 95 K/ps, with its pressure corrected to DFT's, to 45% of their starting temperature, and then to 300 K in a few ps. r²SCAN+rVV10 then relaxed each glass's atoms and volume at 0 K. Springs kept the hot anions from pairing. So fast a quench leaves more disorder than a real glass has, and the composition may really crystallise or unmix. VASP then calculated the cells in r²SCAN+rVV10 at one k-point, without spin. A cell counts as relaxed if no force is over 0.15 eV/Å. A learned potential proposes how the ions follow a strain or a field, and directions in which it slides are pinned. That can leave one cell's modulus a fifth too high. The moduli are Voigt's averages, an upper bound. Neighbours are counted within 1.32 times the cation's usual distance to its three nearest anions, and their means are over the cations. The mean bond length averages each kind of bond's median. The formation energy is from the elements' crystals and molecules, whose runs had their own cutoff and k-meshes, with no correction. The electrons' responses are plain r²SCAN's. The spectrum is of independent electrons on a finer mesh, with the empty bands raised by HSE06's shift. Tauc's line is fitted where α is 30,000 to 200,000 per cm, and no gap is given where it ends well below the cells' lowest transitions. The index is at 633 nm, from ε∞ in a finite field, with that spectrum's dispersion.", "check_against_measurements": {"summary": "Against measurements on dense films and bulk glasses of oxides and oxynitrides, this method's mean error, and its root-mean-square error in a change, were: density 1% low and 5% (45 cases); Young's modulus 18% low and 21% (29 cases); index 1% high and 3% (34 cases); dielectric constant κ 3% low and 37% (76 cases); Tauc gap 13% low and 23% (31 cases, and 1 with no value). Over amorphous materials of all sorts, they were 1% high and 2% for 50 bond lengths, and 1% high and 13% for 53 coordination numbers. No formation energy or thermal conductivity was compared.", "properties": {"density": {"bar": "met", "least_change_taken_as_resolved": "12%"}, "Young's modulus": {"bar": "missed, with an error in a change of 21% (23% among films), against a bar of 11% and 64% for predicting no change", "least_change_taken_as_resolved": "26%"}, "refractive index": {"bar": "missed, with an error in a change of 4.1% among films, against a bar of 3.5% and 19% for predicting no change", "least_change_taken_as_resolved": "7%"}, "dielectric constant κ": {"bar": "missed, with an error in a change of 37% (45% among films), against a bar of 15% and 90% for predicting no change", "least_change_taken_as_resolved": "57%"}, "Tauc gap": {"bar": "missed, with an error in a change of 23%, against a bar of 9% and 39% for predicting no change", "least_change_taken_as_resolved": "26%"}, "mean bond length": {"bar": "missed, with an error in a change of 2.7% among films, against a bar of 2% and 22% for predicting no change", "least_change_taken_as_resolved": "4%"}, "mean coordination number": {"bar": "missed, with an error in a change of 13% (15% among films), against a bar of 10% and 69% for predicting no change", "least_change_taken_as_resolved": "17%"}}}, "density_g_per_cm3": {"mean": 2.781, "standard_error": 0.018, "cells": 6}, "youngs_modulus_gpa": {"mean": 71.544, "standard_error": 4.913, "cells": 6}, "refractive_index": {"mean": 1.592, "standard_error": 0.005, "cells": 4}, "static_dielectric_constant": {"mean": 5.813, "standard_error": 0.189, "cells": 4}, "tauc_gap_ev": {"mean": 5.997, "standard_error": 0.135, "cells": 4}, "mean_coordination": {"mean": 4.275, "standard_error": 0.026, "cells": 6}, "mean_bond_length_angstrom": {"mean": 1.735, "standard_error": 0.005, "cells": 6}, "formation_energy_ev_per_atom": {"mean": -3.084, "standard_error": 0.005, "cells": 6}, "reuss_lower_bound_on_youngs_modulus_gpa": 64.29, "neighbours": {"Al": {"O": {"number": 4.267, "median_distance_angstrom": 1.781}}, "O": {"Al": {"number": 0.326, "median_distance_angstrom": 1.781}, "Si": {"number": 1.417, "median_distance_angstrom": 1.622}, "Zr": {"number": 0.476, "median_distance_angstrom": 2.042}}, "Si": {"O": {"number": 4.007, "median_distance_angstrom": 1.622}}, "Zr": {"O": {"number": 5.343, "median_distance_angstrom": 2.042}}}, "spectrum": {"note": "Near and below the gap it includes the defect states that so fast a quench leaves.", "photon_energy_ev": [5.0, 5.5, 6.0, 6.5, 7.0, 7.5, 8.0, 8.5, 9.0], "epsilon_2": [0.0, 0.0, 0.025, 0.148, 0.607, 0.993, 1.223, 1.273, 1.34]}, "notes_on_the_results": {"remarks": ["HSE06's highest filled and lowest empty levels at Γ, which may be a defect's, lie 5.64, 5.38, 5.84, 5.74 eV apart in the cells. It puts the six levels on each side of the gap 1.23 eV further apart, on average, than r²SCAN does.", "Tauc's line is fitted to the cells' mean r²SCAN spectrum of independent electrons, raised by that much, where α is 30,000 to 200,000 cm⁻¹. α first reaches 10,000 cm⁻¹ at 6.25 eV and 100,000 cm⁻¹ at 6.95 eV.", "The cells' own indices are 1.588, 1.595, 1.605, 1.580, and those cells' mean density is 2.778 g/cm³."]}, "run_times": ["melt and quench on the learned potential PET-MAD-S 1.6 (with VASP's single points, to correct its pressure), 6 runs (97 to 102 atoms): 3,401 to 4,935 s each on 4 vCPUs (AMD EPYC, Intel Xeon).", "r²SCAN+rVV10 relaxation in VASP, 6 runs (97 to 102 atoms): 303 to 1,247 s each on 16 vCPUs (AMD EPYC, Intel Xeon).", "r²SCAN response to a field in VASP, 4 runs (97 to 102 atoms): 1,449 to 2,244 s each on 16 vCPUs (AMD EPYC).", "r²SCAN response to a field in VASP (again, by damped steps, as the Born charges had missed their sum rule), 2 runs (99 to 102 atoms): 2,628 to 2,965 s each on 16 vCPUs (AMD EPYC).", "r²SCAN+rVV10 force constants in VASP, 4 runs (97 to 102 atoms): 487 to 891 s each on 16 vCPUs (AMD EPYC, Intel Xeon).", "r²SCAN+rVV10 elastic constants in VASP, 6 runs (97 to 102 atoms): 747 to 1,205 s each on 16 vCPUs (AMD EPYC).", "HSE06 levels in VASP, 4 runs (97 to 102 atoms): 120 to 283 s each on 16 vCPUs (AMD EPYC, Intel Xeon).", "r²SCAN optical spectrum in VASP, 4 runs (97 to 102 atoms): 416 to 717 s each on 16 vCPUs (AMD EPYC, Intel Xeon)."]}